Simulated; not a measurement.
{"formula": "BaZn3ScGaO7", "space_group": "P6_3mc", "property": "Raman spectrum", "method": {"name": "harmonic modes at Γ, from force constants, Born charges and Raman tensors by perturbation theory in r²SCAN, with Placzek's formula for a powder's areas at 532 nm and 300 K, off resonance", "program": "The DFT code, with our own scripts for the modes, their symmetries and their areas", "known_error": "In our tests on 40 insulators, half of 110 measured Raman lines were met within 1.4%, and nine in ten within 7%; the line of largest area was the one that is measured strongest in 8 of 10 crystals (whose spectra we took from memory), and no efficiency was set against a measured one."}, "notes": ["Strongest means of largest area. Widths aren't calculated, and a narrow line may stand taller.", "Only a few kinds of bond are examined in naming a mode's motion, so it may also stretch others.", "Polar modes are given at their transverse frequencies, with only the Raman area that is scattered within about 15 cm⁻¹ of those. Their longitudinal and oblique waves scatter at other frequencies, and are left out of the lines, the total and the shares.", "Stability away from Γ wasn't calculated.", "The remaining notes are on the crystal's structure and ground state.", "The gap in r²SCAN is typically 20 to 30% too narrow, by our tests."], "caution": "Some of these results are doubtful; see the notes after them.", "structure": {"cell": {"a": 6.202, "c": 10.073}, "sites": [["Ba", "2b", "1/3", "2/3", 0], ["Zn", "6c", 0.1728, 0.8272, 0.3207], ["Sc", "2b", "1/3", "2/3", 0.6404], ["Ga", "2a", 0, 0, 0.0717], ["O", "2a", 0, 0, 0.2556], ["O", "6c", 0.1643, 0.8357, 0.5156], ["O", "6c", 0.4916, 0.5084, 0.757]], "relaxed_in": "r²SCAN", "starting_structure": "a calculated one from the Materials Project"}, "values": {"lines_allowed_by_symmetry": 34, "strongest_line_cm-1": 659, "strongest_line_percent_of_area": 20, "strongest_line_efficiency_1e-9_per_cm_per_sr": 36, "total_efficiency_1e-9_per_cm_per_sr": 180, "lines": [{"frequency_cm-1": 21, "symmetry": "E1", "area_percent_of_strongest": null, "kinetic_energy_and_motion": "O 90%"}, {"frequency_cm-1": 27, "symmetry": "E2", "area_percent_of_strongest": null, "kinetic_energy_and_motion": "O 51%, Zn 30%, Ba 15%"}, {"frequency_cm-1": 52, "symmetry": "A1", "area_percent_of_strongest": "<1", "kinetic_energy_and_motion": "Ba 71%, O 18%"}, {"frequency_cm-1": 58, "symmetry": "E2", "area_percent_of_strongest": 2, "kinetic_energy_and_motion": "Ba 82%"}, {"frequency_cm-1": 63, "symmetry": "E1", "area_percent_of_strongest": "<1", "kinetic_energy_and_motion": "Ba 70%, O 16%"}, {"frequency_cm-1": 89, "symmetry": "E2", "area_percent_of_strongest": 16, "kinetic_energy_and_motion": "Zn 36%, Ga 35%, O 25%"}, {"frequency_cm-1": 118, "symmetry": "E2", "area_percent_of_strongest": 10, "kinetic_energy_and_motion": "Zn 63%, O 23%"}, {"frequency_cm-1": 131, "symmetry": "E1", "area_percent_of_strongest": 1, "kinetic_energy_and_motion": "Zn 62%, O 20%"}, {"frequency_cm-1": 155, "symmetry": "E1", "area_percent_of_strongest": "<1", "kinetic_energy_and_motion": "Zn 86%"}, {"frequency_cm-1": 159, "symmetry": "E2", "area_percent_of_strongest": 24, "kinetic_energy_and_motion": "Zn 50%, O 44%"}, {"frequency_cm-1": 186, "symmetry": "A1", "area_percent_of_strongest": 32, "kinetic_energy_and_motion": "Ga 34%, O 34%, Zn 18%"}, {"frequency_cm-1": 190, "symmetry": "E2", "area_percent_of_strongest": "<1", "kinetic_energy_and_motion": "Zn 53%, O 36%"}, {"frequency_cm-1": 195, "symmetry": "E1", "area_percent_of_strongest": 30, "kinetic_energy_and_motion": "Zn 47%, Ga 28%, O 23%"}, {"frequency_cm-1": 237, "symmetry": "A1", "area_percent_of_strongest": 13, "kinetic_energy_and_motion": "O 45%, Zn 44%"}, {"frequency_cm-1": 269, "symmetry": "A1", "area_percent_of_strongest": "<1", "kinetic_energy_and_motion": "Zn 68%, Ga 23%"}, {"frequency_cm-1": 269, "symmetry": "E1", "area_percent_of_strongest": 2, "kinetic_energy_and_motion": "O 69%"}, {"frequency_cm-1": 279, "symmetry": "E2", "area_percent_of_strongest": 12, "kinetic_energy_and_motion": "O 56%, Ga 33%"}, {"frequency_cm-1": 306, "symmetry": "E1", "area_percent_of_strongest": 8, "kinetic_energy_and_motion": "Sc 62%, Zn 26%"}, {"frequency_cm-1": 313, "symmetry": "E2", "area_percent_of_strongest": 4, "kinetic_energy_and_motion": "Sc 66%, Zn 24%"}, {"frequency_cm-1": 314, "symmetry": "A1", "area_percent_of_strongest": 37, "kinetic_energy_and_motion": "Sc 64%, Zn 22%"}, {"frequency_cm-1": 448, "symmetry": "E2", "area_percent_of_strongest": 28, "kinetic_energy_and_motion": "O 88%; stretches Zn–O"}, {"frequency_cm-1": 456, "symmetry": "E1", "area_percent_of_strongest": 13, "kinetic_energy_and_motion": "O 86%; stretches Zn–O"}, {"frequency_cm-1": 462, "symmetry": "A1", "area_percent_of_strongest": 30, "kinetic_energy_and_motion": "O 88%; stretches Zn–O"}, {"frequency_cm-1": 463, "symmetry": "E2", "area_percent_of_strongest": 3, "kinetic_energy_and_motion": "O 86%; stretches Zn–O"}, {"frequency_cm-1": 469, "symmetry": "E1", "area_percent_of_strongest": 22, "kinetic_energy_and_motion": "O 92%; stretches Zn–O"}, {"frequency_cm-1": 520, "symmetry": "E2", "area_percent_of_strongest": 17, "kinetic_energy_and_motion": "O 89%; stretches Zn–O"}, {"frequency_cm-1": 522, "symmetry": "E1", "area_percent_of_strongest": 50, "kinetic_energy_and_motion": "O 89%; stretches Zn–O"}, {"frequency_cm-1": 561, "symmetry": "E2", "area_percent_of_strongest": 10, "kinetic_energy_and_motion": "O 88%; stretches Ga–O and Zn–O"}, {"frequency_cm-1": 581, "symmetry": "E1", "area_percent_of_strongest": 2, "kinetic_energy_and_motion": "O 92%; stretches Zn–O and Ga–O"}, {"frequency_cm-1": 597, "symmetry": "E1", "area_percent_of_strongest": "<1", "kinetic_energy_and_motion": "O 93%; stretches Zn–O"}, {"frequency_cm-1": 599, "symmetry": "A1", "area_percent_of_strongest": 1, "kinetic_energy_and_motion": "O 90%; stretches Ga–O"}, {"frequency_cm-1": 615, "symmetry": "E2", "area_percent_of_strongest": 22, "kinetic_energy_and_motion": "O 95%; stretches Zn–O"}, {"frequency_cm-1": 654, "symmetry": "A1", "area_percent_of_strongest": 6, "kinetic_energy_and_motion": "O 97%; stretches Zn–O"}, {"frequency_cm-1": 659, "symmetry": "A1", "area_percent_of_strongest": 100, "kinetic_energy_and_motion": "O 99%; stretches Ga–O"}], "optical_modes_by_where_symmetry_allows_them": {"Raman": "13E2", "Raman and infrared": "9A1 + 12E1", "neither Raman nor infrared": "3A2 + 10B1 + 3B2"}, "mean_electronic_permittivity": 3.93}, "ground_state": {"method": "r²SCAN", "program": "dft", "energy_above_hull_meV_per_atom": 0, "magnetic_order": "none"}, "notes_on_the_results": {"notes": ["Its lines under 50 cm⁻¹ aren't counted among the strongest, in the shares or in the efficiencies. They lie close to the laser's own line, and their areas go nearly as the inverse square of an unsure frequency. As calculated, and in percent of the strongest line above 50 cm⁻¹, those areas are 134 at 21 and 68 at 27 cm⁻¹.", "In the vibration at 659 cm⁻¹, with the largest move of an atom taken as 0.1 Å, the first-order changes of length include +0.06 to +0.10 Å for Ga–O (1.85 Å long), −0.05 to 0.00 Å for Zn–O (1.92 to 1.97 Å long, and changing most at 1.97) and −0.06 to 0.00 Å for Sc–O (2.07 to 2.21 Å long, and changing most at 2.21).", "For the three strongest lines above 50 cm⁻¹, the sites with at least 15% of the kinetic energy are: O2 (87%) in the A1 line at 659 cm⁻¹; O3 (79%) in the E1 line at 522 cm⁻¹; Sc (64%) and Zn (22%) in the A1 line at 314 cm⁻¹. An element's sites are numbered in the structure's order.", "With a least direct gap of only 2.99 eV in r²SCAN, the Raman strengths are rough, and in our test a gap of 1.2 eV gave ZnO the wrong strongest line. They grow fast as a gap narrows, so any error in the gap shows in them, and a laser of 2.33 eV that is near the real gap, or above it, gives other strengths, by resonance.", "The polar mode at 21 cm⁻¹ is so soft that a small error in the forces would move it far."]}, "run_times": {"this_property": ["r²SCAN DFPT Γ-point phonons, permittivity and Born charges with their ground state (26 atoms, 75 k-points, further k-points of its own for the field's response): 2.0 min on 16 vCPUs (AMD EPYC).", "r²SCAN DFPT Raman tensors and χ⁽²⁾ with their ground state (26 atoms, 48 k-points, further k-points of its own for the field's response): 3.3 min on 16 vCPUs (Intel Xeon).", "Together these used 85 vCPU-minutes."]}}